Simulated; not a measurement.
{"formula": "VBr3", "space_group": "P-1", "property": "magnetic ground state among collinear orders", "method": {"name": "r²SCAN+U+rVV10 (U = 1 eV on V)", "program": "dft", "known_error": "On oxides and halides with a U in our tests, it told rightly whether a magnet has a net moment or is an antiferromagnet in 158 of 184, missed measured ordered moments by 0.3 μB on average, and gave an order to 10 of 11 that really have none. Its competing phases and elements may have used one too. Put on one zero, their energies agreed within 0.13 meV per atom in nine of ten, but about one magnetic run in fifty ended in another state."}, "notes": ["The moments are spins alone, and a site's is that within a sphere whose radius is about 0.4 of its atom's shortest bond.", "A label such as Br1 counts that element's sites, in the structure's order.", "In our tests on five chlorides and bromides, the gap in r²SCAN with a U was up to 1.5 eV too narrow.", "With a U, an order of the d orbitals can distort a crystal far more than it really does."], "caution": "Some of these results are doubtful; see the notes after them.", "values": {"magnetic_order": "ferromagnetic", "kind_of_order_is_decided_in_this_method": false, "net_moment_μB_per_formula_unit": 2.0, "magnetisation_T": 0.21, "site_moments_μB": {"V": 1.86, "Br1": -0.03, "Br3": -0.04, "Br2": -0.04}, "list_of_orders": [{"order": "spins opposed in none of the V–V pairs at 3.68 Å, all at 3.77 Å and none at 6.14 Å", "energy_meV_per_magnetic_atom": -0.2}, {"order": "spins opposed in none of the V–V pairs at 3.68 Å, all at 3.77 Å and all at 6.14 Å", "energy_meV_per_magnetic_atom": 0.0}, {"order": "parallel spins", "energy_meV_per_magnetic_atom": 0}, {"order": "spins opposed in none of the V–V pairs at 3.68 Å, none at 3.77 Å and all at 6.14 Å", "energy_meV_per_magnetic_atom": 0.6}, {"order": "spins opposed in all of the V–V pairs at 3.68 Å, all at 3.77 Å and all at 6.14 Å", "energy_meV_per_magnetic_atom": 14.7}]}, "structure": {"cell": {"a": 6.395, "b": 6.395, "c": 7.148, "alpha": 90.1, "beta": 116.46, "gamma": 118.97}, "sites": [["V", "2i", 0.1714, 0.3291, 0.0008], ["Br", "2i", 0.0097, 0.4313, 0.2367], ["Br", "2i", 0.3057, 0.08, 0.2385], ["Br", "2i", 0.3384, 0.2735, 0.7612]], "relaxed_in": "r²SCAN+U+rVV10 (U = 1 eV on V)", "starting_structure": "a calculated one from the Materials Cloud three-dimensional crystals database, as copied in the data set Massive Atomic Diversity"}, "ground_state": {"method": "r²SCAN+U+rVV10", "program": "dft", "energy_above_hull_meV_per_atom": 0}, "notes_on_the_results": {"notes": ["By their coarse meshes of k-points, the list's energies can be several meV off.", "The crystal's relaxation began in space group R-3 with 8 atoms in the primitive cell, and didn't keep that symmetry.", "Only estimates put some other structures of this formula higher, so one may still be lower. They rest partly on a stored DFT result in the DFT code's r²SCAN+U, shifted by a fit to the scale of the DFT code's r²SCAN+U+rVV10, and partly on structures that a learned potential relaxed, and DFT didn't.", "The magnetic order is undecided, since the lowest states are too close to rank with confidence. One of them has opposed spins and no net moment, and the values are for another.", "No state is clearly lower than this one, of those found from 18 collinear starts. The list's distances and energies, per V, are from rougher runs with fewer k-points, on the structure relaxed from parallel spins. With the two compared states relaxed and with the full k-points, the best other state lies 0.3 meV per V lower. That is so slight that parallel spins are shown by convention. The gap depends on the order: in r²SCAN+U+rVV10 and on the same k-points, another state, with opposed spins and no net moment, has a gap that is 0.31 eV wider. The list leaves out further states, from +4.7 up.", "The electrons with a U may settle in several states, and this is the lowest that a search found in this cell. The orbitals with a U have less symmetry than the starting structure, and the atoms were free to follow. A run that starts from free atoms' orbitals, with high parallel spins, ends instead in another insulating state. Before DFT's relaxation, which may have begun from a structure that a learned potential had relaxed, that lies 50 meV per atom above the lowest state that a search of the orbitals finds."]}}